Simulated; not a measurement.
{"formula": "SnCl2", "space_group": "Pnma", "property": "relaxed structure and ground state", "method": {"name": "vdW-DF3-opt2", "program": "VASP 6.6.1", "in_general": "The crystal is relaxed with density functional theory in VASP, a plane-wave PAW code, using vdW-DF3-opt2, a nonlocal van der Waals functional, with spin. DFT starts from a learned potential's guess (PET-MAD or PET-OMat) where that lies near the starting structure, and from the starting structure too where the guess goes far. A few collinear magnetic orders are tried wherever a moment survives, and the relaxation keeps the starting symmetry unless such an order lowers it. All this is at 0 K, for perfectly ordered crystals, without zero-point energy, spin–orbit coupling or a Hubbard U. VASP gives the energies, forces and stresses, and our own optimiser moves the atoms and the cell, with the stress corrected for the finite cutoff."}, "structure": {"cell": {"a": 7.691, "b": 4.376, "c": 9.17}, "sites": [["Sn", "4c", 0.2326, 0.25, 0.079], ["Cl", "4c", 0.0205, 0.25, 0.8439], ["Cl", "4c", 0.1425, 0.25, 0.4214]], "relaxed_in": "vdW-DF3-opt2", "starting_structure": "a measured one from the Crystallography Open Database", "before_relaxation": {"space_group": "Pnma", "cell": {"a": 7.793, "b": 4.43, "c": 9.207}, "sites": [["Sn", "4c", 0.231, 0.25, 0.074], ["Cl", "4c", 0.022, 0.25, 0.845], ["Cl", "4c", 0.144, 0.25, 0.425]]}}, "values": {"volume_Å3_per_atom": 25.72, "density_g_per_cm3": 4.08, "formation_energy_eV_per_atom": -1.217, "band_gap_eV": 3.04, "least_direct_gap_eV": 3.28, "magnetic_order": "none"}, "measured": ["Measured at an unlisted temperature: a = 7.793 Å, b = 4.430 Å and c = 9.207 Å (Acta Crystallographica 14, 1002, 1961; COD 2310517). The relaxed volume is 2.9% smaller. In the measured cell, the relaxed fractional coordinates put every atom within 0.05 Å of its measured place."], "notes_on_the_results": {"notes": ["Relaxed SnCl₂: space group Pnma, 12 atoms in the primitive cell, 25.72 Å³ per atom, 4.08 g/cm³", "Neighbours: Sn has 7 Cl at 2.70 to 3.22 Å [2 more Cl at 3.78 Å]. Cl1 has 3 Sn (1 at 2.70 and 2 at 3.01 Å). Cl2 has 4 Sn (2 at 2.79, 1 at 3.15 and 1 at 3.22 Å, the nearest two 103° apart).", "The strongest bonds, judged by their lengths, form layers, and the shortest contact between those is Sn–Cl at 3.22 Å.", "Formation energy: −1.217 eV per atom, from white Sn (space group I4_1/amd; vdW-DF3-opt2 puts this form 13 meV per atom lower than grey Sn) and Cl₂ molecules.", "Magnetism: no moments survive from a start with parallel spins.", "Band gap (vdW-DF3-opt2): 3.04 eV, indirect, from a point near k = (0, 0.38, 0) to a point near k = (0.41, 0, 0.39). The least direct gap is 3.28 eV, at a point near k = (0.43, 0, 0.28). Here k is in the reciprocal axes of the conventional cell."]}, "run_times": {"this_calculation": ["VASP, vdW-DF3-opt2 single point (12 atoms, 16 k-points, spin-polarised, light settings): 79 s on 16 vCPUs (AMD EPYC).", "The learned potential PET-OMat, finite-difference Hessian to precondition DFT's relaxation, 2 runs (12 atoms): 10 s each on 4 vCPUs (AMD EPYC).", "VASP, vdW-DF3-opt2 relaxation, 2 runs (12 atoms): 4.2 min (16 k-points, 7 steps) and 4.2 min (72 k-points, 3 steps) on 16 vCPUs (AMD EPYC).", "VASP, vdW-DF3-opt2 single point with band energies (12 atoms, 36 k-points, bands at 114 k-points): 3.0 min on 16 vCPUs (AMD EPYC).", "Together these used 3.4 vCPU-hours."]}}